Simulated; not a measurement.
{"formula": "La2Y3Rh2", "space_group": "C2/m", "property": "relaxed structure and formation energy", "method": {"name": "r²SCAN", "program": "dft", "known_error": "On alloys and other crystals with few anions or none in our tests, it missed measured formation enthalpies by 0.05 eV per atom and volumes by 1.5% on average. Its competing phases and elements may have used any of our builds. Put on one zero, their energies agreed within 0.13 meV per atom in nine of ten, but about one magnetic run in fifty ended in another state."}, "notes": ["A learned potential took the relaxation's first steps, and DFT finished it. No distortion of lower symmetry was looked for, except any that an order of spins or orbitals brings, so the crystal may be unstable against one.", "The hull is built from a list of measured and predicted phases of these elements, in the same method. Most of those were relaxed by a learned potential and then loosely by DFT, which in a few left the potential's cell as it was.", "In our tests the cohesive energies of 22 transition metals missed by 0.4 eV per atom on average, and a compound carries its elements' errors in proportion.", "The states at the Fermi level are averaged over about 0.1 eV.", "A label such as Y1 counts that element's sites, in the structure's order.", "The formation energy is relative to double hcp La, hcp Y (ferromagnetic in r²SCAN, unlike the real metal; the moments lower that metal by about 40 meV per Y atom) and fcc Rh.", "Our list of phases has no other structure of this formula, so none was compared."], "caution": "Some of these results are doubtful; see the notes after them.", "values": {"formation_energy_eV_per_atom": -0.555, "energy_above_hull_meV_per_atom": 15, "cohesive_energy_eV_per_atom": 5.0, "band_gap_eV": 0.0, "states_at_fermi_level_per_eV_per_atom": 0.9, "unenhanced_sommerfeld_coefficient_mJ_per_K2_per_mol_of_atoms": 2.13, "density_g_per_cm3": 6.3, "volume_Å3_per_atom": 28.26, "magnetic_order": "ferromagnetic", "kind_of_order_is_decided_in_this_method": false, "net_moment_μB_per_formula_unit": 0.32, "dimensions_of_bonding": 3, "is_polar": false, "nearest_neighbours_Å": {"Y–Rh": 2.81, "La–Rh": 2.82}, "neighbours": {"La": "2 Rh at 2.82 Å (85° apart), 8 Y at 3.69 to 3.97 Å and 4 La (2 at 3.81 and 2 at 3.84 Å)", "Y1": "4 Rh at 3.06 Å, 4 Y (2 at 3.52 and 2 at 3.81 Å) and 6 La (2 at 3.69 and 4 at 3.86 Å)", "Y2": "3 Rh (2 at 2.81 and 1 at 3.05 Å), 6 Y at 3.52 to 3.81 Å and 4 La (2 at 3.79 and 2 at 3.82 Å)", "Rh": "5 Y (2 at 2.81, 1 at 3.05 and 2 at 3.06 Å) and 2 La at 2.82 Å"}, "shortest_distances_of_other_pairs_Å": {"Rh–Rh": 3.81}, "lowest_mixture_of_other_formulas": [{"formula": "Y5Rh2", "space_group": "C2/c", "share_of_atoms": 0.6, "formation_energy_eV_per_atom": -0.586, "structure_is_by_analogy": true}, {"formula": "La7Rh3", "space_group": "P6_3mc", "share_of_atoms": 0.381, "formation_energy_eV_per_atom": -0.572, "structure_is_from": "the Materials Project"}, {"formula": "La", "share_of_atoms": 0.019}], "energy_above_that_mixture_meV_per_atom": 15}, "structure": {"cell": {"a": 12.432, "b": 3.806, "c": 9.263, "beta": 115.46}, "sites": [["La", "4i", 0.3286, 0, 0.1978], ["Y", "2a", 0, 0, 0], ["Y", "4i", 0.1173, 0, 0.4198], ["Rh", "4i", 0.3206, 0, 0.7552]], "relaxed_in": "r²SCAN", "before_relaxation": {"source": "a calculated one from the Alexandria database", "space_group": "C2/m", "cell": {"a": 12.371, "b": 3.816, "c": 9.223, "beta": 115.44}, "sites": [["La", "4i", 0.3317, 0, 0.1946], ["Y", "2a", 0, 0, 0], ["Y", "4i", 0.1176, 0, 0.4239], ["Rh", "4i", 0.3224, 0, 0.7576]]}}, "notes_on_the_results": {"notes": ["The relaxed crystal is itself among the listed phases, one from Alexandria.", "The magnetic order is undecided, since a rougher run with opposed spins, which are slight within the atomic spheres, ended near or below parallel spins and wasn't followed up. DFT often gives a metal weak moments that the real one lacks, so this one's may not be real."]}, "run_times": {"relaxation_and_ground_state": ["The learned potential PET-MAD, first guess at the structure, which DFT may not use (7 atoms): 16 s on 4 vCPUs (Intel Xeon).", "r²SCAN single point, 10 runs (7 atoms): from 13 s (189 k-points, light settings) to 93 s (189 k-points, spin-polarised, light settings) on 4 vCPUs (AMD EPYC), summing to 7.3 min.", "r²SCAN single point (7 atoms, 432 k-points, spin-polarised): 32 s on 16 vCPUs (AMD EPYC).", "r²SCAN relaxation (7 atoms, 216 k-points, spin-polarised, 6 steps): 35 s on 16 vCPUs (AMD EPYC).", "r²SCAN single point with band energies (7 atoms, 432 k-points, bands at 314 k-points, spin-polarised): 42 s on 16 vCPUs (AMD EPYC).", "Together these used 59 vCPU-minutes."]}}